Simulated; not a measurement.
{"formula": "V2CrMn", "space_group": "F-43m", "property": "magnetocrystalline anisotropy and orbital moments", "method": {"name": "r²SCAN with spin–orbit coupling, by second variation with a local stand-in for r²SCAN's exchange–correlation kernel in the spins' response", "program": "dft", "known_error": "We haven't tested its orbital moments against measurements."}, "notes": ["Orbital moments are means over a site's atoms, within atomic spheres, in second variation, and positive where parallel to the atom's spin.", "The finest k-mesh has 729 points, with 42 empty bands and a smearing of 0.1 eV.", "The remaining notes are on the crystal's structure and ground state.", "r²SCAN puts the magnetic metals Cr, Fe and Co too low in energy beside many of their compounds, so one that has been made can seem unstable, most of all where that element is among its competing phases.", "r²SCAN can give a metal moments that are too large, or that the real one lacks, and can choose the wrong order."], "structure": {"cell": {"a": 5.917}, "sites": [["V", "4a", 0, 0, 0], ["V", "4c", 0.25, 0.25, 0.25], ["Cr", "4b", 0.5, 0.5, 0.5], ["Mn", "4d", 0.75, 0.75, 0.75]], "relaxed_in": "r²SCAN", "starting_structure": "a calculated one from the Open Quantum Materials Database"}, "values": {"anisotropy_constant_MJ_per_m3": null, "spin_magnetisation_T": 0.09, "orbital_moments_μB": {"spins along a": {"V1": -0.021, "V2": -0.011, "Cr": -0.019, "Mn": 0.003}}}, "ground_state": {"method": "r²SCAN", "program": "dft", "energy_above_hull_meV_per_atom": 82, "magnetic_order": "ferrimagnetic"}, "notes_on_the_results": {"notes": ["In the calculated order, spins are opposed in all of the Cr–Mn pairs at 2.56 Å and in all of the Cr–V2 pairs at 2.56 Å. An element's sites are numbered as they come in the structure. The real crystal's pattern can be another.", "Spin–orbit coupling is added to the collinear state by second variation. In r²SCAN the spin moments within atomic spheres are V1 −1.32, V2 1.41, Cr −2.15, Mn 2.61 μB.", "The crystal and its order are cubic, so to second order in the coupling no direction is favoured. The fourth-order constant that is left isn't calculated. In a metal it is usually some hundredths of a MJ/m³, but can be much more where an atom has a large orbital moment.", "The remaining notes are on the crystal's structure and ground state.", "The crystal lies 82 meV per atom above another structure of this formula, one from the Materials Project in space group Fm-3m."]}, "run_times": {"this_property": ["r²SCAN single point with force-theorem magnetic anisotropy (4 atoms, 9×9×9 k-mesh, spin-polarised): 13 s on 4 vCPUs (AMD EPYC)."]}}